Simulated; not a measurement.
{"formula": "Y3Al5O12", "space_group": "Ia-3d", "property": "core-level shift in X-ray photoemission", "of": {"line": "Al 2p", "reference": "aluminium, in space group 225"}, "method": {"name": "r²SCAN without spin–orbit coupling, with a core electron taken out of one atom in a supercell of 80 atoms, and the valence electrons relaxed (ΔSCF). Our own script subtracts the reference crystal's result", "program": "VASP 6.6.1, with our DFT code and pydefect 0.10.1 for a charged supercell's images", "known_error": "In our tests on 16 lines of oxides with a gap, 11 shifts were 0.4 to 1.5 eV above the measured ones, by 1.1 on average, and the others, which were Ti's and those of the narrow-gap Bi₂O₂Se, were up to 0.8 below them."}, "notes": ["The hole leaves the supercell charged. The screening part includes a correction of +0.64 eV for its periodic images, with the electrons' permittivity of 3.4 that our DFT code gives in r²SCAN.", "Where Al is bonded to oxygen or fluorine, as here, its line is less sure than usual. In our tests on oxides, a second code's shifts differed from VASP's by 0.3 to 0.5 eV.", "Counted from the valence band's top, as the known error's measurements of such crystals are too, a shift tells as much of that top as of the atom's charge. Counted from the Fermi level, as most spectra are, the line would lie higher by up to that top's real distance from the conduction band. The top is r²SCAN's, whose error differs between kinds of state, so a small shift between two crystals with unlike tops may be the functional's.", "The sites of Al are numbered as the structure lists them, and a value without a site is the mean over its atoms.", "A positive shift is a higher binding energy than the reference's. The initial-state part is from the level's depth in the ground state, and the screening part is positive where the hole is screened less well than in the reference. Satellites, vibrations and surfaces are left out.", "The level's depth is from the crystal's own cell, and the screening part from two runs of the supercell with the same settings, with the hole and without. There the hole's atom is a species of its own, and the others may have softer PAW files.", "The reference was calculated at its measured structure.", "The remaining notes are on the crystal's structure and ground state.", "The gap in r²SCAN is typically 20 to 30% too narrow, by our tests."], "structure": {"cell": {"a": 12.01}, "sites": [["Y", "24c", 0.125, 0, 0.25], ["Al", "16a", 0, 0, 0], ["Al", "24d", 0.375, 0, 0.25], ["O", "96h", 0.0307, 0.0504, 0.6489]], "relaxed_in": "r²SCAN", "starting_structure": "a measured one from the Crystallography Open Database"}, "values": {"binding_energy_from_the_valence_band_top_eV": 71.3, "binding_energy_shift_eV": -1.4, "initial_state_part_eV": -3.81, "screening_part_eV": 2.41, "binding_energy_from_the_valence_band_top_by_site_eV": {"Al1": 71.61, "Al2": 71.09}, "binding_energy_shift_by_site_eV": {"Al1": -1.09, "Al2": -1.61}, "initial_state_part_by_site_eV": {"Al1": -3.47, "Al2": -4.04}, "screening_part_by_site_eV": {"Al1": 2.38, "Al2": 2.43}, "counted_from": "the valence band's top", "reference_counted_from": "the Fermi level"}, "ground_state": {"method": "r²SCAN", "program": "our DFT code", "energy_above_hull_meV_per_atom": 0, "magnetic_order": "none"}, "run_times": {"this_property": ["Our DFT code, r²SCAN DFPT permittivity and Born charges with their ground state (80 atoms, 3×3×3 k-mesh, 3×3×3 k-mesh for the density and further k-points of its own for the field's response): 47 s on 16 vCPUs (AMD EPYC).", "pydefect, image-charge correction: 2 s on 4 vCPUs (AMD EPYC).", "Its runs, timed or not, include those on its reference."]}}